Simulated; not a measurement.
{"formula": "YTaO4", "space_group": "P2/c", "property": "relaxed structure and formation energy", "method": {"name": "r²SCAN", "program": "dft", "known_error": "On oxides and halides in our tests, it missed measured formation enthalpies by 0.07 eV per atom and volumes by 1% on average. Its competing phases and elements may have used one too. Put on one zero, their energies agreed within 0.13 meV per atom in nine of ten, but about one magnetic run in fifty ended in another state."}, "notes": ["A learned potential took the relaxation's first steps, and DFT finished it. No distortion of lower symmetry was looked for, except any that an order of spins or orbitals brings, so the crystal may be unstable against one.", "The values with spin–orbit coupling rest on a further run, with no atom moved. All the others leave it out.", "The hull is built from a list of measured and predicted phases of these elements, in the same method. Most of those were relaxed by a learned potential and then loosely by DFT, which in a few left the potential's cell as it was.", "In our tests the cohesive energies of 22 transition metals missed by 0.4 eV per atom on average, and a compound carries its elements' errors in proportion.", "A label such as O1 counts that element's sites, in the structure's order.", "The formation energy is relative to hcp Y (ferromagnetic in r²SCAN, unlike the real metal; the moments lower that metal by about 40 meV per Y atom), bcc Ta and O₂ molecules.", "In a wide-gap oxide of Ti, V, Nb, Ta, Mo or W, the gap in r²SCAN is typically 0 to 15% below the measured edge of absorption, by our tests."], "structure": {"cell": {"a": 5.115, "b": 5.459, "c": 5.305, "beta": 96.46}, "sites": [["Y", "2e", 0, 0.234, 0.25], ["Ta", "2f", 0.5, 0.6947, 0.25], ["O", "4g", 0.2512, 0.0841, 0.5994], ["O", "4g", 0.2683, 0.4367, 0.9925]], "relaxed_in": "r²SCAN", "before_relaxation": {"source": "a measured one from the Crystallography Open Database", "space_group": "P2/c", "cell": {"a": 5.111, "b": 5.451, "c": 5.298, "beta": 96.45}, "sites": [["Y", "2e", 0, 0.2342, 0.25], ["Ta", "2f", 0.5, 0.6944, 0.25], ["O", "4g", 0.252, 0.084, 0.602], ["O", "4g", 0.268, 0.434, 0.989]]}}, "values": {"formation_energy_eV_per_atom": -3.563, "energy_above_hull_meV_per_atom": 0, "cohesive_energy_eV_per_atom": 7.47, "band_gap_eV": 4.59, "gap_is_direct": false, "least_direct_gap_eV": 4.98, "density_g_per_cm3": 7.53, "volume_Å3_per_atom": 12.27, "magnetic_order": "none", "formation_energy_with_spin_orbit_eV_per_atom": -3.561, "band_gap_with_spin_orbit_eV": 4.56, "least_direct_gap_with_spin_orbit_eV": 4.96, "dimensions_of_bonding": 3, "is_polar": false, "nearest_neighbours_Å": {"Ta–O": 1.87, "Y–O": 2.29}, "neighbours": {"Y": "8 O at 2.29 to 2.52 Å", "Ta": "6 O (2 at 1.87, 2 at 1.98 and 2 at 2.21 Å)", "O1": "1 Ta at 1.87 Å and 2 Y at 2.29 and 2.35 Å", "O2": "2 Ta at 1.98 and 2.21 Å and 2 Y at 2.32 and 2.52 Å"}, "shortest_distances_of_other_pairs_Å": {"Ta–Ta": 3.4, "Y–Ta": 3.49, "Y–Y": 3.68}, "lowest_mixture_of_other_formulas": [{"formula": "YTa3O9", "space_group": "P2_1/m", "share_of_atoms": 0.542, "formation_energy_eV_per_atom": -3.311, "structure_is_from": "the Materials Project"}, {"formula": "Y3TaO7", "space_group": "C222_1", "share_of_atoms": 0.458, "formation_energy_eV_per_atom": -3.715, "structure_is_from": "the Materials Project"}], "energy_above_that_mixture_meV_per_atom": -67}, "measured": ["Measured at an unlisted temperature: a = 5.111 Å, b = 5.451 Å, c = 5.298 Å and β = 96.45° (Brixner and Chen, Journal of the Electrochemical Society 130, 2435, 1983; COD 1535553). The relaxed volume is 0.4% larger. In the measured cell, the relaxed fractional coordinates put every atom within 0.03 Å of its measured place.", "The measured optical gap is 5.1 eV, at an unstated temperature, from absorption and luminescence, on a powder, taken here to be of the form with space group P2/c (Nazarov et al., Moldavian Journal of the Physical Sciences, 2014).", "The measured standard entropy is 19.27 J/(K·mol of atoms), at 298 K, from the low-temperature heat capacity (quoted by Lepple et al., Journal of the European Ceramic Society, 2020).", "Measured on YTaO4 (C2/c): band gap 5.0 eV (transmittance).", "Measured on YTaO4 (M' monoclinic, P2/c): density 7.55 g/cm³ (lightly doped phosphor).", "Measured: formation enthalpy -2067 kJ/mol (M' monoclinic, powder, 298 K, oxide melt solution calorimetry with literature oxide enthalpies).", "Measured on YTaO4 (C2/c): optical gap 5.0 eV (single crystal, absorption edge from Tauc plots of polarized transmittance).", "Measured: volume 12.22 Å³/atom (diffraction).", "Measured: volume 12.25 Å³/atom (diffraction)."], "notes_on_the_results": {"notes": ["Through its 8 O, Y shares edges with 4 Y and 4 Ta, and corners with 4 Ta. Through its 6 O, Ta shares edges with 4 Y and 2 Ta, and corners with 4 Y.", "Another structure of this formula, one from the Materials Project in space group C2/c, lies 4 meV per atom above the crystal, which counts as a tie, and has nearly the same volume.", "The relaxed crystal is itself among the listed phases, one from the Materials Project, and the Materials Project or the COD lists a sample in its space group.", "No moments survive from a start with parallel spins.", "The band gap is indirect, from Γ to a point near k = (0.34, 0.5, 0.36). The least direct gap lies at a point near k = (0.27, 0.29, 0.29). Here k is in the reciprocal axes of the conventional cell."]}, "run_times": {"relaxation_and_ground_state": ["r²SCAN single point, 3 runs (12 atoms): from 6 s (48 k-points) to 15 s (280 k-points) on 4 vCPUs, summing to 30 s.", "r²SCAN relaxation (12 atoms, 72 k-points, 6 steps): 18 s on 4 vCPUs (Intel Xeon).", "r²SCAN single point with band energies (12 atoms, 72 k-points, bands at 148 k-points): 8 s on 16 vCPUs (AMD EPYC).", "r²SCAN single point with band energies, 3 runs (12 atoms, 72 k-points): from 7 s (bands at 15 k-points) to 10 s (bands at 39 k-points) on 4 vCPUs (AMD EPYC), summing to 26 s.", "r²SCAN+SOC single point with band energies (12 atoms, 48 k-points, bands at 16 k-points): 7 s on 16 vCPUs (AMD EPYC).", "Together these used 8.9 vCPU-minutes."]}}